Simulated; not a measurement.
{"formula": "Sr2Mn(BO3)2", "space_group": "R-3m", "property": "magnetic ground state among collinear orders", "method": {"name": "r²SCAN+U (U = 1.7 eV on Mn)", "program": "dft", "known_error": "On oxides and halides with a U in our tests, it told rightly whether a magnet has a net moment or is an antiferromagnet in 158 of 184, missed measured ordered moments by 0.3 μB on average, and gave an order to 10 of 11 that really have none. Its competing phases and elements may have used any of our builds. Put on one zero, their energies agreed within 0.13 meV per atom in nine of ten, but about one magnetic run in fifty ended in another state."}, "notes": ["The moments are spins alone, and a site's is that within a sphere whose radius is about 0.4 of its atom's shortest bond.", "In our tests on oxides of divalent Mn or Ni, the gap in r²SCAN with a U was mostly too narrow, by up to 1.8 eV.", "The nearest spins form triangles, whose three spins can't all be opposed. So a non-collinear order, which this search leaves out, may be lower."], "caution": "Some of these results are doubtful; see the notes after them.", "structure": {"cell": {"a": 5.233, "c": 16.547}, "sites": [["Sr", "6c", 0, 0, 0.2174], ["Mn", "3a", 0, 0, 0], ["B", "6c", 0, 0, 0.4179], ["O", "18h", 0.1521, 0.8479, 0.5816]], "relaxed_in": "r²SCAN+U (U = 1.7 eV on Mn)", "starting_structure": "a calculated one from the Open Quantum Materials Database"}, "values": {"magnetic_order": "antiferromagnetic", "kind_of_order_is_decided_in_this_method": true, "net_moment_μB_per_formula_unit": 0.0, "site_moments_μB": {"Mn": [4.25, -4.25]}, "list_of_orders": [{"order": "the ground state's order (spins opposed in 2/3 of the Mn–Mn pairs at 5.23 Å and 2/3 at 6.29 Å)", "energy_meV_per_magnetic_atom": -6.4}, {"order": "spins opposed in 2/3 of the Mn–Mn pairs at 5.23 Å and 1/3 at 6.29 Å", "energy_meV_per_magnetic_atom": -5.8}, {"order": "spins opposed in none of the Mn–Mn pairs at 5.23 Å and all at 6.29 Å", "energy_meV_per_magnetic_atom": -1.7}, {"order": "parallel spins", "energy_meV_per_magnetic_atom": 0}]}, "ground_state": {"method": "r²SCAN+U", "program": "dft", "energy_above_hull_meV_per_atom": 24}, "notes_on_the_results": {"notes": ["By their coarse meshes of k-points, the list's energies can be several meV off.", "The crystal lies 24 meV per atom above another structure of this formula, one from OQMD in space group C2/m.", "Spins are opposed in 2/3 of the Mn–Mn pairs at 5.23 Å and in 2/3 at 6.29 Å. The spins form alternating (012) layers, 4.0 Å apart.", "This is the lowest state found from four collinear starts. The list's distances and energies, per Mn, are from rougher runs with fewer k-points, on the structure relaxed from parallel spins. With the full k-points, and relaxed only where that promised a gain, this state lies 6.4 meV per Mn below parallel spins. Relaxing this order promised next to no gain, so its structure is the one to which the parallel start relaxed."]}}